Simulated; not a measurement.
{"property": "adsorption energy", "adsorbate": "H2", "adsorbate_name": "hydrogen", "adsorbate_formula": "H2", "surface": "bare wurtzite ZnO(10-10)", "series": ["Adsorption of light diatomic gases on bare wurtzite ZnO(10-10), changing the molecule", "Adsorption of H2 on the bare nonpolar faces of hexagonal semiconductors, changing the compound", "Adsorption of H2 on bare oxides, changing the oxide", "Adsorption of H2 on wurtzite ZnO(10-10), changing how the surface is ended"], "definition": "The energy of the slab with one adsorbate, less those of the relaxed clean slab and the free adsorbate, so that a negative one means binding. It has no zero-point, thermal or spin–orbit term.", "method": "Plane-wave PAW DFT, with a dipole correction and Gaussian smearing of 0.01 eV, extrapolated to none. r²SCAN+rVV10 relaxed the slabs at a cutoff of 570 eV with the Γ point. rev-vdW-DF2, RPBE-D3, HSE06-D3 and ωB97M-V are self-consistent single points on those structures, at 510 eV (570 for ωB97M-V). D3 is the dftd3 library's, with zero damping for RPBE and Becke–Johnson damping for HSE06. The free adsorbate is in a box, at Γ. The DFT code's cutoffs are the middle of a smooth edge, and its single points have its search for lower electronic states. The slab's runs have no spin, and that with the adsorbate was tested for a magnetic state.", "slab": "The slab was cut from the bulk crystal, with 4 bilayers, of which the lowest 2 are held. Its back is bare and relaxed. Its cell has 64 Zn and 64 O, and one adsorbate on one side, which is 0.75 per nm².", "search": "The learned potential PET-MAD with D3 proposed poses from 80 starts and 24 further moves. DFT took a few steps in 5 trials, and went on to relax 2. The search was for the whole molecule, and didn't look for its reactions, whose products may lie much lower. Starts were put in contact, so a barrier may lie between the gas and a structure here.", "known_errors": "Against 25 measured energies of small molecules on bare MgO, TiO₂ and ZnO, r²SCAN+rVV10 passed our check. It missed them by 0.12 eV on average (20% of their mean), always binding too strongly, and changes between like cases by 0.08 eV (23%). The other methods' errors in the energies were 9% in rev-vdW-DF2, 17% in RPBE-D3, 24% in HSE06-D3 and 19% in ωB97M-V. In 76 adsorptions of molecules on silicon and, less often, its oxide and nitride, mostly weak ones, the mean differences from our values corrected to CCSD(T) were 8% (0.05 eV) for r²SCAN+rVV10, 10% for rev-vdW-DF2, 12% for ωB97M-V, 15% for RPBE-D3 and 17% for HSE06-D3. In 70 random cases, two searches that were at least as thorough as this one differed by over 0.05 eV in five (by up to 1.2 eV, or about 50%), and in a sixth only one of them found a minimum with the molecule whole. So a lower structure is missed in a few per cent or more. In 25 cases, 1.3 to 2 times the area moved the energy by 0.02 eV on average (1%), and 0.19 at most. In 27 cases on nine crystalline faces, a slab half as thick again moved it by 0.01 eV on average (1%) and 0.08 at most, but on rutile TiO₂(110) the thickness moved it by up to 0.3 eV (12%).", "adsorption_energy_eV": {"r²SCAN+rVV10": -0.21, "rev-vdW-DF2": -0.15, "RPBE-D3": -0.19, "HSE06-D3": -0.2, "ωB97M-V": -0.2}, "agreement": "The 5 functionals agree on the sign. They span 0.06 eV, or 29% of r²SCAN+rVV10's value.", "in_r²SCAN+rVV10": {"geometry": {"about": "A bond here is a distance within 0.4 Å of the sum of two covalent radii, or 0.3 Å with H, and a partial one within about 0.7 Å.", "binding": "Its H is near enough to the surface's Zn for a long or partial bond.", "bonds_to_the_surface": {"adsorbate H to surface Zn (which had bonds to 3 O)": {"ang": [2.16], "bond_index_ICOBI": [0.03]}}, "height_of_its_lowest_H_over_the_outermost_O_ang": 1.43, "its_most_changed_bonds_free_and_adsorbed_ang": {"H–H": [[0.741, 0.76]]}, "largest_move_in_the_slab_but_for_H_ang": {"Zn": 0.12}, "shortest_distance_to_its_periodic_images_ang": 9.72}, "parts_of_the_energy_eV": {"straining_the_slab": 0.02, "straining_the_adsorbate": 0.01, "joining_the_two_in_those_shapes": -0.24}, "rVV10's_term_within_the_whole_eV": -0.05, "bader_charges_e": {"net_on_the_adsorbate's_atoms": 0.02, "at_its_closest_bonds_before_and_after": {"adsorbate H": [0.0, -0.05], "surface Zn (which had bonds to 3 O)": [1.25, 1.26]}}, "dipole_of_the_free_adsorbate_debye": 0.0, "shift_of_the_vacuum_level_on_adsorption_eV": -0.13, "vibrations": {"about": "Harmonic and unscaled. The slab is fixed. Modes against the surface are rough, and those under 100 cm⁻¹ aren't listed.", "free_per_cm": [4434], "adsorbed_per_cm": [4128, 692, 461, 369, 205, 190], "change_of_zero_point_energy_on_adsorption_eV": 0.1}, "structure": {"about": "In Å, from the slab's nearest atom, with z along the outward normal.", "cell_ang": [[12.903, 0.0, 0.0], [0.0, 10.392, 0.0], [0.0, 0.0, 26.0]], "adsorbate": ["H 0.00 -1.48 1.67", "H 0.00 -0.80 2.01"], "nearest_atoms_of_the_slab": ["Zn 0.00 0.00 0.00", "O 0.00 -3.31 0.25", "O 1.61 -0.77 -0.73", "O -1.61 -0.77 -0.73", "Zn 1.62 -2.73 -0.60", "Zn -1.62 -2.73 -0.60", "O 0.00 1.83 0.25", "Zn 3.22 0.06 -0.12", "Zn -3.22 0.06 -0.12", "O 3.22 -3.34 0.24"]}}, "orbital_levels_from_the_vacuum_eV": {"about": "A thin slab's edges differ from a thick crystal's, and may be those of either face. An empty level within 1.2 eV of the vacuum is left out.", "r²SCAN+rVV10": {"clean_slab_over_the_whole_zone": {"highest_filled": -5.9, "lowest_empty": -4.64}, "free_adsorbate": {"highest_filled": -10.78}, "with_the_adsorbate_on_the_mesh": {"highest_filled": -5.78, "lowest_empty": -4.5, "shares_of_those_on_the_adsorbate": [0.0, 0.0]}}, "HSE06": {"clean_slab_over_the_whole_zone": {"highest_filled": -6.7, "lowest_empty": -4.16}, "free_adsorbate": {"highest_filled": -11.59}, "with_the_adsorbate_on_the_mesh": {"highest_filled": -6.59, "lowest_empty": -4.02, "shares_of_those_on_the_adsorbate": [0.0, 0.0]}}}, "runs_below": "They are those on the slab with its adsorbate, and any that ran out of memory. The references' had like inputs, and are left out with their warnings. The first steps were stopped after six on purpose, which the DFT code can call a failure.", "run_times": ["search for poses with the learned potential PET-MAD-S 1.6.0 and D3 (130 atoms): 444 s on 16 vCPUs (Intel Xeon).", "r²SCAN+rVV10 first steps from several poses in the DFT code, 2 runs (130 atoms): 186 to 669 s each on 8 vCPUs (Intel Xeon).", "r²SCAN+rVV10 relaxation (130 atoms): 109 s on 8 vCPUs (Intel Xeon).", "r²SCAN+rVV10 forces at displaced structures, for vibrations, in the DFT code (130 atoms): 640 s on 8 vCPUs (Intel Xeon).", "r²SCAN+rVV10 single point (130 atoms): 395 s on 8 vCPUs (Intel Xeon).", "rev-vdW-DF2 and RPBE single points (130 atoms): 84 s on 8 vCPUs (Intel Xeon).", "HSE06 single point (130 atoms): 430 s on 8 vCPUs (AMD EPYC).", "ωB97M-V single point (130 atoms): 1,947 s on 8 vCPUs (Intel Xeon)."]}